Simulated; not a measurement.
{"formula": "RbLiPbO3", "space_group": "P2_1/m", "property": "band gap", "method": {"name": "HSE06, without phonons or spin–orbit coupling, but for the values that name the coupling", "program": "dft", "known_error": "In our tests on 150 semiconductors to which it gave 1 to 4 eV, HSE06 missed the measured gap by 0.3 eV on average, and was up to about 1 eV too narrow in ionic ones."}, "notes": ["HSE06's band edges were sought on its k-mesh, at points where the ground state's bands lie at or near their edges, and where its own levels pointed to a narrower gap. So a place that symmetry doesn't fix is usually taken from those bands, and is only rough.", "The change that spin–orbit coupling makes to the gap is from HSE06 made self-consistent with it.", "Coordinates of k are in the reciprocal axes of the conventional cell."], "structure": {"cell": {"a": 7.603, "b": 3.436, "c": 7.781, "beta": 109.99}, "sites": [["Rb", "2e", 0.2149, 0.25, 0.2571], ["Li", "2e", 0.0777, 0.25, 0.5929], ["Pb", "2e", 0.6809, 0.25, 0.1538], ["O", "2e", 0.1423, 0.25, 0.8606], ["O", "2e", 0.5256, 0.25, 0.8578], ["O", "2e", 0.8206, 0.25, 0.4387]], "relaxed_in": "r²SCAN", "starting_structure": "a calculated one from the Alexandria database"}, "values": {"band_gap_eV": 2.67, "gap_type": "indirect", "valence_top_at": "near k = (0, 0.22, 0)", "conduction_bottom_at": "Γ", "least_direct_gap_eV": 2.81, "least_direct_gap_at": "Γ", "band_gap_with_spin_orbit_eV": 2.7, "least_direct_gap_with_spin_orbit_eV": 2.84}, "ground_state": {"method": "r²SCAN", "program": "dft", "energy_above_hull_meV_per_atom": 0, "band_gap_eV": 1.72, "band_gap_with_spin_orbit_eV": 1.75, "magnetic_order": "none"}, "run_times": {"this_property": ["HSE06 single point with band energies, 2 runs (12 atoms): 15 s (30 k-points, bands at 1 k-point) and 19 s (48 k-points, bands at 5 k-points) on 16 vCPUs (Intel Xeon).", "HSE06+SOC single point with band energies (12 atoms, 30 k-points, bands at 1 k-point): 1.9 min on 16 vCPUs (Intel Xeon).", "Together these used 39 vCPU-minutes."]}}